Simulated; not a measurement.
{"formula": "C10H13CuN3O6", "space_group": "P-1", "property": "band gap", "method": {"name": "HSE06, without phonons or spin–orbit coupling", "program": "dft", "known_error": "In our tests on nine magnetic oxides of copper, HSE06's gap was always wider than the measured one, by 1.4 eV on average."}, "notes": ["Excitations within a partly filled d shell can absorb light far below this gap.", "Coordinates of k are in the reciprocal axes of the conventional cell.", "The remaining notes are on the crystal's structure and ground state.", "r²SCAN binds monovalent Cu in oxides too weakly against divalent Cu and the metal, by about 0.1 eV for each Cu atom in our test against measurement. So it makes Cu₂O unstable against CuO and Cu, though the real one is stable.", "r²SCAN+rVV10 can choose the wrong magnetic order, or give one to a crystal that really has none."], "caution": "The crystal's structure or ground state is in some doubt; see the notes after the results.", "values": {"band_gap_eV": 3.59, "gap_type": "indirect, but nearly direct", "valence_top_at": "zone-boundary point k = (−0.5, 0.5, 0.5)", "conduction_bottom_at": "zone-boundary point k = (0, 0, 0.5)", "least_direct_gap_eV": 3.6, "least_direct_gap_at": "zone-boundary point k = (−0.5, 0.5, 0.5)", "sizes_of_the_largest_moments_within_atomic_spheres_μB": {"Cu": 0.73}}, "structure": {"cell": {"a": 5.461, "b": 6.534, "c": 17.027, "alpha": 91.86, "beta": 95.13, "gamma": 106.22}, "sites": [["N", "2i", 0.1253, 0.305, 0.0524], ["N", "2i", 0.1304, 0.7723, 0.6046], ["N", "2i", 0.3841, 0.9463, 0.2124], ["H", "2i", 0.0276, 0.4598, 0.6416], ["H", "2i", 0.0345, 0.8773, 0.5844], ["H", "2i", 0.0941, 0.8366, 0.2838], ["H", "2i", 0.2352, 0.33, 0.8266], ["H", "2i", 0.2363, 0.4588, 0.4014], ["H", "2i", 0.1878, 0.7528, 0.4834], ["H", "2i", 0.249, 0.5444, 0.5389], ["H", "2i", 0.293, 0.3791, 0.1569], ["H", "2i", 0.3707, 0.3705, 0.9648], ["H", "2i", 0.3392, 0.8809, 0.0145], ["H", "2i", 0.3555, 0.2479, 0.6041], ["H", "2i", 0.3504, 0.9561, 0.8679], ["H", "2i", 0.4634, 0.3661, 0.6881], ["Cu", "2i", 0.3759, 0.9227, 0.6959], ["C", "2i", 0.0247, 0.7677, 0.0843], ["C", "2i", 0.041, 0.2497, 0.8383], ["C", "2i", 0.0552, 0.4059, 0.3637], ["C", "2i", 0.0974, 0.3399, 0.2811], ["C", "2i", 0.1421, 0.8414, 0.2235], ["C", "2i", 0.1754, 0.3097, 0.9801], ["C", "2i", 0.2665, 0.7155, 0.5406], ["C", "2i", 0.2802, 0.8684, 0.0736], ["C", "2i", 0.4491, 0.1679, 0.4465], ["C", "2i", 0.4523, 0.9572, 0.1381], ["O", "2i", 0.0867, 0.8002, 0.7575], ["O", "2i", 0.3034, 0.4298, 0.2542], ["O", "2i", 0.3121, 0.1818, 0.5002], ["O", "2i", 0.3451, 0.3798, 0.1025], ["O", "2i", 0.3241, 0.2509, 0.6598], ["O", "2i", 0.362, 0.0664, 0.3801]], "relaxed_in": "r²SCAN+rVV10", "starting_structure": "a measured one from the Crystallography Open Database"}, "ground_state": {"method": "r²SCAN+rVV10", "program": "dft", "energy_above_hull_meV_per_atom": 239, "band_gap_eV": 1.85, "magnetic_order": "antiferromagnetic", "kind_of_order_is_decided_in_this_method": false}, "notes_on_the_results": {"notes": ["The remaining notes are on the crystal's structure and ground state.", "The magnetic order is undecided, since the lowest states are too close to rank with confidence."]}, "run_times": {"this_property": ["HSE06 single point with band energies (66 atoms, 16 k-points, bands at 4 k-points, spin-polarised): 62 s on 32 vCPUs (AMD EPYC)."]}}